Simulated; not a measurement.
{"formula": "Ba6CaMg", "space_group": "I4/mmm", "property": "orbital make-up of the electronic states", "method": {"name": "r²SCAN, with Löwdin's projections of the states", "program": "our DFT code", "known_error": "In our tests on 61 crystals, our DFT code and VASP agreed within 0.05 eV on a centre and 1 point on a share nine times in ten, but another choice of orbitals often changes a share by 10 to 60% of itself, and typically moves a centre by 0.1 eV, or by 0.3 for an early metal's d and 0.7 for a metal's p."}, "notes": ["Our DFT code projects the states on free atoms' orbitals, made orthogonal by Löwdin's method, and our own script averages over energy, so counts and shares are approximate."], "caution": "Some of these results are doubtful; see the notes after them.", "structure": {"cell": {"a": 6.487, "c": 21.916}, "sites": [["Ba", "4e", 0, 0, 0.2472], ["Ba", "8g", 0, 0.5, 0.1022], ["Ca", "2a", 0, 0, 0], ["Mg", "2b", 0, 0, 0.5]], "relaxed_in": "r²SCAN", "starting_structure": "a calculated one from the Alexandria database"}, "values": {"filled_shells": null, "shares_at_the_fermi_level_percent": null}, "ground_state": {"method": "r²SCAN", "program": "our DFT code", "energy_above_hull_meV_per_atom": 40, "magnetic_order": "antiferromagnetic"}, "notes_on_the_results": {"notes": ["A run for this analysis departs from the ground state's: a moment differs by 0.21 μB. So one of the two isn't converged, or they are in different states. For that reason its figures, which follow, don't count as the crystal's values. Filled states per atom, of the shells that this analysis covers, with their centre, and in brackets their mean energies around the 10% and the 90% mark: Ba 5p, 6.0 electrons at −14.66 eV (−14.96 to −14.48). Energies are from the Fermi level, and states are counted down to −17 eV. A shell may have gaps between its marks, and a little weight in a distant band can pull either one far out.", "A run for this analysis departs from the ground state's: a moment differs by 0.21 μB. So one of the two isn't converged, or they are in different states. For that reason its figures, which follow, don't count as the crystal's values. States at the Fermi level, per eV and per atom of each element: Ba 5d 1.097 and Ca 3d 0.643. So the states there are 76% Ba 5d, 7% Ca 3d and 17% in other orbitals. The d shells of Ba and Ca are wide enough to take in part of their neighbours' states, so their shares can be too high. All the states, of both spins, per eV and atom: 1.086 at the Fermi level. Below it they average 1.516 over 0.3 eV and 0.976 over 1.5 eV, and above it 1.577 and 1.850. Within 1.5 eV of the Fermi level, and averaged over about 0.1 eV, that density is highest (2.60) at +1.40 eV. It is lowest (0.55) at the lower end of that range.", "The remaining notes are on the crystal's structure and ground state.", "DFT often gives a metal weak moments that the real one lacks, so this one's may not be real.", "In its magnetic order, a distortion strains the crystal by up to 0.4%, which is averaged out in the structure that is given."]}, "run_times": {"this_property": ["Our DFT code, r²SCAN single point with density of states, 6 runs (16 atoms, 448-point k-mesh for the density of states, spin-polarised): from 3.7 min (100 k-points) to 10 min (294 k-points) on 16 vCPUs (AMD EPYC), summing to 46 min.", "Our DFT code, r²SCAN single point with density of states, 2 runs (16 atoms, 294 k-points, 448-point k-mesh for the density of states, spin-polarised): 9.7 to 18 min each on 32 vCPUs.", "Together these used 27 vCPU-hours.", "Of these, the runs added for the analysis of the shells (methods run: r²SCAN) used 11 vCPU-hours.", "Of these, the runs added for the analysis of the Fermi level (methods run: r²SCAN) used 16 vCPU-hours.", "A calculation may also rest on runs that weren't added for it."]}}